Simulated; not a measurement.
{"formula": "La2PdAg", "space_group": "Amm2", "property": "optical response and colour of a metal", "method": {"name": "r²SCAN", "program": "dft", "known_error": "In our tests on 21 metals, its reflectance near 633 nm missed the measured one by 4 percentage points in the median, but by 19 to 28 in copper, TiN and AuAl₂, and in an earlier test by 38 in VN."}, "notes": ["The spectrum is that of independent particles, without local fields or spin–orbit coupling. The free electrons' damping isn't calculated, but taken as 0.1 eV. The transitions between bands are smeared by 0.1 eV, and their lifetimes, which would smooth peaks and dips, are left out.", "A reflectance is a flat surface's at normal incidence, and the colour is that of its mirror reflection in daylight. They and ε are means over polarisations. The film is free-standing and has that mean ε, and the sunlight is AM1.5G. The sphere is far smaller than the wavelength, and a value for a range is a mean over photon energy. The dip is the lowest clear local minimum from 390 to 750 nm, and its place is only rough.", "r²SCAN puts the filled d bands of Ag too high, so any transitions from them begin too low, in a true metal by some tenths of an eV. r²SCAN misplaces the f levels of La, so the transitions from or to them are unreliable.", "The lowest plasmon is taken as the first energy at which ε₁ rises through zero with an ε₂ under 2, or under 5 if that zero is sharp. The strongest peak of energy loss can lie far higher. Over 8 eV ε₁ often grazes zero, so the plasmon can be many eV wide, and another zero could have counted. Its energy hasn't been tested against measurement."], "caution": "The crystal's structure or ground state is in some doubt; see the notes after the results.", "structure": {"cell": {"a": 4.8, "b": 4.035, "c": 11.245}, "sites": [["La", "2a", 0, 0, 0], ["La", "2b", 0.5, 0, 0.272], ["Pd", "2a", 0, 0, 0.7181], ["Ag", "2b", 0.5, 0, 0.5563]], "relaxed_in": "r²SCAN", "starting_structure": "a calculated one from the Open Quantum Materials Database"}, "values": {"unscreened_plasma_energy_of_free_electrons_eV": 3.99, "least_unscreened_plasma_energy_over_polarisations_eV": 3.71, "polarisation_of_plasmon_and_onset": "along a", "lowest_plasmon_eV": 10.85, "interband_onset_eV": null, "reflectance_percent": {"450 nm": 41, "550 nm": 47, "633 nm": 50, "650 nm": 51}, "permittivity_at_633_nm": {"ε1": -2.9, "ε2": 12}, "dip_in_reflectance": {"wavelength_nm": 430, "reflectance_percent": 39}, "interband_ε2": {"0.5 eV": 58, "0.75 eV": 39, "1 eV": 28, "1.25 eV": 22, "1.5 eV": 16, "2 eV": 12, "3 eV": 9.5, "5 eV": 5.5}, "plasmonic_quality_−ε1/ε2_at_633_nm": 0.24, "colour_CIELAB": {"L*": 74, "a*": -1, "b*": 6, "C*": 6}, "sunlight_absorbed_by_an_opaque_piece_percent": 43, "daylight_through_a_10_nm_film_percent": 37, "width_of_hyperbolic_range_eV": 0.0, "absorption_of_a_small_sphere_in_water_um2_per_um3": {"400 to 700 nm": 23, "700 to 1350 nm": 7.5}, "mean_interband_ε2_from_800_to_2500_nm": 30}, "ground_state": {"method": "r²SCAN", "program": "dft", "energy_above_hull_meV_per_atom": 27, "magnetic_order": "none"}, "notes_on_the_results": {"notes": ["The free electrons' plasma energy is 3.99 eV (4.3 along a, 3.9 along b and 3.7 along c). The plasmon is given for light polarised along a, where the crystal conducts best. That polarisation's ε₁ first rises through zero at 2.06 eV, but with an ε₂ of 9.2 that is too damped to count as a plasmon. The lowest zero that is sharp, or has little loss, is the plasmon at 10.85 eV.", "For light polarised along a, the ε₂ of the transitions between bands is already over 1 at 0.3 eV, the lowest energy that is looked at, so no onset is given. A clear window, in which it stays under 1 just above the plasmon, is looked for only where the plasmon lies under 5 eV.", "At 633 nm, by axis, ε is −0.79 + 9.3i along a, −3.8 + 12i along b and −4.2 + 15i along c. Depending on the polarisation, it reflects 43% along a, 53% along b and 55% along c, a contrast of 12 points.", "The absorption of a small sphere of it in water has no strong, clear peak between 0.5 and 5 eV, but rises to 89 μm² per μm³ by 5 eV. The sphere's plasmon needs ε₁ near −3.5 and a small ε₂.", "From 2.06 eV to 3.82 eV, ε₁ is negative for one polarisation and positive for another, and that is the widest of several such stretches. But to count as hyperbolic it has to be larger in size than ε₂ in both, and no such range is 0.05 eV wide. Within that stretch it comes nearest at 3.37 eV, where ε is 2.0 + 10i along a, −1.5 + 9.4i along b and −2.4 + 12i along c.", "The remaining notes are on the crystal's structure and ground state.", "Another structure of this formula, one built by analogy with a form of La₂CoAg, in space group P2_1/m, lies 20 meV per atom below the crystal."]}, "run_times": {"this_property": ["r²SCAN single point with independent-particle optics (4 atoms, 576 k-points, 91 bands, k·p interpolation between the k-points): 59 s on 4 vCPUs (AMD EPYC)."]}}